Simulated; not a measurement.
{"formula": "BiB3O6", "space_group": "C2", "property": "lattice thermal conductivity", "of": {"temperature_K": 300}, "method": {"name": "the phonons' Boltzmann equation with three-phonon, four-phonon and isotope scattering, and wave-like tunnelling between branches, on forces from r²SCAN", "program": "The DFT code, and phono3py 4.13, with our own scripts for the force constants, the four-phonon rates and the isotopes' scattering", "known_error": "In our test of r²SCAN near 300 K on 44 crystals that are bonded in three dimensions, it lay typically 13% above single crystals' measured values and 50% above polycrystals', and one in ten was off by a factor of 2. Our first tests had four-phonon rates from the quartic constants alone. With this record's method, on r²SCAN's or r²SCAN+rVV10's forces from the DFT code, 68 crystals' conductivities near 300 K lay a median of 12% above their measured values, and missed them by a factor of 1.3 on average. Most of those have no molecular ion."}, "notes": ["The conductivity is a mean over directions, for the perfect lattice as it is at 0 K, whether or not that survives to this temperature.", "The force constants were fitted to the forces in 142 randomly displaced supercells, with Born charges found by perturbation theory with r²SCAN.", "The strongest bonds set the cubic forces' share, which says little of a loosely held atom.", "The carriers' medians are weighted by the heat that each mode carries, and that of the free path needn't be the product of the other two. These medians follow whichever modes still carry the heat, so more scattering can raise them.", "The carriers' speed along a direction is only its part that way, and the figures that name no direction are of the mean.", "Branches are counted from the lowest at each wavevector.", "The phonons' mesh has 882 wavevectors, and a listed mode's share of the heat is that of all its equivalent wavevectors together. The modes nearest Γ also stand for the longer waves that the mesh misses, so their shares, and those of the lowest frequencies, depend on the mesh.", "Tunnelling between branches is in the conductivity, and is left out of the shares of the heat and of the medians.", "An element's sites are numbered in the order in which the structure lists them.", "Wavevectors q are in the reciprocal axes of the conventional cell.", "The vibrations are calculated without spin–orbit coupling, which can shift them with such heavy atoms.", "The remaining notes are on the crystal's structure and ground state.", "A real form can lie above another if it is made at high pressure or temperature. DFT can also misrank two forms, as r²SCAN puts rutile above anatase, and hcp Co above bcc.", "With spin–orbit coupling a gap in r²SCAN is usually too narrow, so it needn't be nearer the real one than the gap without."], "values": {"conductivity_W_per_m_K": 5.4, "conductivity_by_axis_W_per_m_K": {"a": 9.5, "b": 3.7, "c": 4.3}, "principal_conductivities_W_per_m_K": [2.4, 3.7, 10], "isotopically_pure_conductivity_W_per_m_K": 5.5, "conductivity_in_100_nm_grains_W_per_m_K": 3.9, "conductivity_by_axis_within_one_100_nm_grain_W_per_m_K": {"a": 6.9, "b": 3.0, "c": 2.7}, "frequency_below_which_heat_is_carried_in_100_nm_grains_cm-1": {"50%": 72, "90%": 589}, "percent_of_heat_by_the_lowest_three_branches_in_100_nm_grains": 59, "lattice_thermal_diffusivity_mm2_per_s": 2.6, "isochoric_heat_capacity_MJ_per_m3_K": 2.07, "heat_carriers": {"median_free_path_nm": null, "median_speed_km_per_s": 3.1, "median_lifetime_ps": null, "percent_of_heat_capacity_that_carries_half_the_heat": null}, "heat_carriers_along_the_best_direction": {"median_speed_km_per_s": 2.9, "median_lifetime_ps": null, "percent_of_heat_capacity_that_carries_half_the_heat": null}, "heat_carriers_along_the_worst_direction": {"median_speed_km_per_s": 1.6, "median_lifetime_ps": null, "percent_of_heat_capacity_that_carries_half_the_heat": null}, "frequency_below_which_heat_is_carried_cm-1": {"50%": 56, "90%": 517}, "percent_of_heat_by_frequency_cm-1": {"0 to 100": 69, "100 to 200": 4, "200 to 300": 3, "300 to 400": 4, "400 to 500": 10, "500 to 600": 4, "600 to 700": 5, "over 700": 2}, "percent_of_heat_by_branch": {"1": 27, "2": 20, "3": 22, "4": 0, "5": 1, "6": 1, "7 to 30": 28}, "modes_that_carry_the_most_heat": [{"branch": 3, "at": "q = (0, 1/9, 1/7)", "equivalent_wavevectors": 4, "frequency_cm-1": 48, "speed_km_per_s": 5.8, "lifetime_ps": null, "percent_of_heat": null}, {"branch": 3, "at": "q = (1/7, 0, 0)", "equivalent_wavevectors": 2, "frequency_cm-1": 40, "speed_km_per_s": 6.3, "lifetime_ps": null, "percent_of_heat": null}, {"branch": 3, "at": "q = (0, 0, 1/7)", "equivalent_wavevectors": 2, "frequency_cm-1": 43, "speed_km_per_s": 6.7, "lifetime_ps": null, "percent_of_heat": null}, {"branch": 1, "at": "q = (0, 1/9, 1/7)", "equivalent_wavevectors": 4, "frequency_cm-1": 22, "speed_km_per_s": 3.3, "lifetime_ps": null, "percent_of_heat": null}, {"branch": 1, "at": "q = (1/7, 1/9, 0)", "equivalent_wavevectors": 4, "frequency_cm-1": 13, "speed_km_per_s": 3.0, "lifetime_ps": null, "percent_of_heat": null}, {"branch": 2, "at": "q = (0, 1/9, 0)", "equivalent_wavevectors": 2, "frequency_cm-1": 24, "speed_km_per_s": 3.1, "lifetime_ps": null, "percent_of_heat": null}, {"branch": 2, "at": "q = (1/7, 0, 0)", "equivalent_wavevectors": 2, "frequency_cm-1": 27, "speed_km_per_s": 3.7, "lifetime_ps": null, "percent_of_heat": null}, {"branch": 2, "at": "q = (1/7, 0, −1/7)", "equivalent_wavevectors": 2, "frequency_cm-1": 29, "speed_km_per_s": 3.5, "lifetime_ps": null, "percent_of_heat": null}], "heat_capacity_weighted_anharmonic_linewidth_percent_of_frequency": 2.2, "cubic_forces_at_classical_thermal_displacements_percent_of_harmonic": 12, "four_phonon_percent_of_heat_carrying_phonons_scattering": 7, "tunnelling_percent_of_conductivity": 4}, "structure": {"cell": {"a": 7.09, "b": 5.079, "c": 6.546, "beta": 105.24}, "sites": [["Bi", "2a", 0, 0, 0], ["B", "2b", 0, 0.7148, 0.5], ["B", "4c", 0.2485, 0.5587, 0.3051], ["O", "4c", 0.0928, 0.8897, 0.6829], ["O", "4c", 0.1478, 0.5491, 0.4519], ["O", "4c", 0.2084, 0.7034, 0.1227]], "relaxed_in": "r²SCAN", "starting_structure": "a measured one from the Crystallography Open Database"}, "ground_state": {"method": "r²SCAN", "program": "dft", "energy_above_hull_meV_per_atom": 12, "magnetic_order": "none"}, "notes_on_the_results": {"notes": ["The isotopes' scattering is by Tamura's formula, with each atom's density of modes from our own sum over 33,333 wavevectors, in place of phono3py's widths.", "The four-phonon rates are our own sum of the golden rule. Beside the quartic constants, their amplitude has the cubic ones in second order, which cancel much of the quartic term where stiff bonds swing.", "Resonances, which the three-phonon rates already count, are subtracted from the four-phonon ones, and a rate that then falls below zero is set to zero.", "The direction of the lowest principal value lies 15° from the normal to a and b.", "In a piezoelectric crystal single modes' lifetimes are sensitive to the dynamical quadrupoles, which are left out. So the listed modes have no lifetimes or shares of the heat, and only the speed is given for the carriers.", "The conductivity would be 8% higher without four-phonon scattering, and 1% lower in the relaxation-time approximation.", "Our own correction for the longest sound waves, which phono3py's mesh samples poorly, gives 13% of the conductivity.", "The grains' walls are taken to scatter every phonon. The conductivity in grains includes 0.22 W/(m K) of tunnelling, which was calculated again with the walls' scattering added to the modes' widths. The values by axis within one grain include tunnelling.", "Tunnelling isn't calculated again for the mean values without four-phonon scattering and with one isotope of each element, but is held at 0.21 W/(m K).", "By the fitted force constants, the lowest optical mode at Γ is 134 cm⁻¹, moving the atoms mostly along a, with 53% of its kinetic energy on O (26% on O3 and 15% on O1), 32% on Bi and 15% on B (11% on B2); and the lowest mode of the waves that double the cell, at q = (1/2, 1/2, 0), is 32 cm⁻¹, with 69% of its kinetic energy on Bi and 24% on O (10% on O2). Under 40 cm⁻¹ the fit can be off by tens of cm⁻¹, and can hide a weak instability. A mode can be low because its atoms are heavy, so these shares needn't show which atom is held most loosely.", "A separate calculation of its harmonic spectrum, by frozen waves, found no imaginary mode at its own wavevectors.", "The remaining notes are on the crystal's structure and ground state.", "The crystal lies 12 meV per atom above another structure of this formula, one from the Materials Project in space group Pca2_1.", "Without spin–orbit coupling, a wide gap in r²SCAN of an oxide of Bi is typically within about 10% of the measured edge of absorption."]}, "run_times": {"this_property": ["Drawing of randomly displaced supercells: 2 s on 4 vCPUs (AMD EPYC).", "r²SCAN single point, 146 runs: from 3 s (30 atoms, 6 k-points) to 42 s (50 atoms, 6 k-points) on 4 vCPUs, summing to 32 min.", "r²SCAN DFPT permittivity and Born charges with their ground state (10 atoms, 96 k-points, further k-points of its own for the field's response): 12 s on 4 vCPUs (Intel Xeon 6975P-C).", "phono3py and our own script, phonon Boltzmann transport with three-phonon scattering and randomly sampled four-phonon processes, after a fit of force constants to given forces (10 atoms, 882 three-phonon q-points): 15 min on 16 vCPUs (AMD EPYC).", "Together these used 6.2 vCPU-hours."]}}